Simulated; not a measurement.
{"formula": "Ba7AgGa5Se15", "space_group": "P31c", "property": "effective masses", "method": {"name": "r²SCAN+rVV10 without spin–orbit coupling or phonons, as the bare bands' conductivity masses, averaged over each edge's carriers at 300 K", "program": "The DFT code and BoltzTraP2 26.3.1", "known_error": "In our tests against HSE06 with spin–orbit coupling, r²SCAN's mean masses were 8% off for the electrons of 12 semiconductors and 13% off for the holes of nine, which were mostly too light."}, "notes": ["A carrier's mass is the harmonic mean over directions.", "The distance to the next band is the least at one k-point, among the states within 0.1 eV of the edge.", "A density-of-states mass gives the effective density of states at 300 K, and can lie under the conductivity mass where a band isn't parabolic.", "Spin–orbit coupling splits a degenerate valence top, and can make the holes' density-of-states mass lighter.", "The remaining notes are on the crystal's structure and ground state.", "r²SCAN+rVV10 puts Cu's and Ag's filled d levels too high, so such a compound's gap is typically 0.6 to 1.1 eV too narrow, and can close."], "values": {"electron_mass_mₑ": 0.33, "electron_masses_by_direction_mₑ": {"in the ab plane": 0.32, "along c": 0.35}, "electron_density_of_states_mass_mₑ": 0.3, "effective_density_of_conduction_states_at_300_K_per_cm3": 4e+18, "conduction_bottom_at": "Γ", "distance_to_the_next_conduction_band_eV": 0.19, "hole_mass_mₑ": 2.5, "hole_masses_by_direction_mₑ": {"in the ab plane": 2.1, "along c": 4.0}, "hole_density_of_states_mass_mₑ": 3.5, "effective_density_of_valence_states_at_300_K_per_cm3": 1.6e+20, "valence_top_at": "Γ", "distance_to_the_next_valence_band_eV": 0.0}, "structure": {"cell": {"a": 10.023, "c": 18.683}, "sites": [["Ag", "2b", "1/3", "2/3", -0.0012], ["Ba", "2a", 0, 0, 0.0348], ["Ba", "6c", 0.0263, 0.4244, 0.6487], ["Ba", "6c", 0.08, 0.7269, 0.84], ["Ga", "2a", 0, 0, 0.227], ["Ga", "2b", "1/3", "2/3", 0.2785], ["Ga", "6c", 0.1094, 0.4637, 0.4501], ["Se", "2a", 0, 0, 0.3566], ["Se", "2b", "1/3", "2/3", 0.1541], ["Se", "2b", "1/3", "2/3", 0.7491], ["Se", "6c", 0.0159, 0.7875, 0.675], ["Se", "6c", 0.1049, 0.4388, 0.3211], ["Se", "6c", 0.1189, 0.6899, 0.4984], ["Se", "6c", 0.1209, 0.375, 0.9927]], "relaxed_in": "r²SCAN+rVV10", "starting_structure": "a calculated one from the Materials Project"}, "ground_state": {"method": "r²SCAN+rVV10", "program": "dft", "energy_above_hull_meV_per_atom": 0, "magnetic_order": "none"}, "notes_on_the_results": {"notes": ["Two bands meet at the valence top, to within 5 meV."]}, "run_times": {"this_property": ["r²SCAN+rVV10 single point with band energies, 5 runs (56 atoms, 12 k-points): from 49 s (bands at 9 k-points) to 21 min (bands at 320 k-points) on 16 vCPUs (AMD EPYC), summing to 46 min.", "BoltzTraP2, band interpolation and Boltzmann transport (56 atoms, 17 bands, 49 irreducible k-points): 4 s on 4 vCPUs (AMD EPYC).", "Together these used 12 vCPU-hours."]}}